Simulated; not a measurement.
{"formula": "FrAuBr3", "space_group": "I4/mmm", "property": "band gap", "method": {"name": "HSE06, without phonons or spin–orbit coupling, but for the values that name the coupling", "program": "dft", "known_error": "In our one test on a compound with trivalent Cu, Ag or Au, the mixed-valent AgO, HSE06's gap was a few tenths of an eV narrower than the measured one, though it often overstates other metals' gaps between d levels."}, "notes": ["HSE06's band edges were sought on its k-mesh, at points where the ground state's bands lie at or near their edges, and where its own levels pointed to a narrower gap. So a place that symmetry doesn't fix is usually taken from those bands, and is only rough.", "The change that spin–orbit coupling makes to the gap is from HSE06 made self-consistent with it.", "Coordinates of k are in the reciprocal axes of the conventional cell.", "The remaining notes are on the crystal's structure and ground state.", "Nearly all the compounds of Fr from which the hull is built are copies of like elements' compounds, so a missing competing phase is likelier than usual."], "structure": {"cell": {"a": 7.726, "c": 11.339}, "sites": [["Fr", "4d", 0, 0.5, 0.25], ["Au", "2a", 0, 0, 0], ["Au", "2b", 0, 0, 0.5], ["Br", "4e", 0, 0, 0.2156], ["Br", "8h", 0.272, 0.272, 0]], "relaxed_in": "r²SCAN+rVV10", "starting_structure": "a guess, made by putting other elements into another crystal's structure, with its cell estimated from like compounds, by learned potentials and a fit to DFT's volumes"}, "values": {"band_gap_eV": 0.87, "gap_type": "indirect", "valence_top_at": "near k = (0.42, 0, 0.02)", "conduction_bottom_at": "near k = (0.5, 0, 0.17)", "least_direct_gap_eV": 0.91, "least_direct_gap_at": "near k = (0.45, 0, 0.01)", "band_gap_with_spin_orbit_eV": 0.86, "least_direct_gap_with_spin_orbit_eV": 0.9}, "ground_state": {"method": "r²SCAN+rVV10", "program": "dft", "energy_above_hull_meV_per_atom": 0, "band_gap_eV": 0.54, "band_gap_with_spin_orbit_eV": 0.49, "magnetic_order": "none"}, "notes_on_the_results": {"notes": ["In hindsight, the test on AgO probably shows no error of HSE06's.", "The remaining notes are on the crystal's structure and ground state.", "The crystal's relaxation began in space group C2/m with 10 atoms in the primitive cell, and ended within 0.03 Å of the higher symmetry of space group I4/mmm."]}, "run_times": {"this_property": ["HSE06 single point with band energies (10 atoms, 48 k-points, bands at 7 k-points): 34 s on 32 vCPUs (Intel Xeon).", "HSE06 single point with band energies (10 atoms, 16 k-points, bands at 3 k-points): 26 s on 16 vCPUs (Intel Xeon).", "HSE06+SOC single point with band energies (10 atoms, 16 k-points, bands at 3 k-points): 6.9 min on 32 vCPUs (Intel Xeon).", "Together these used 4.1 vCPU-hours."]}}